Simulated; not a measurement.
{"formula": "K2UBr5", "space_group": "Pnma", "property": "band gap", "method": {"name": "HSE06, without phonons or spin–orbit coupling", "program": "dft", "known_error": "We have no test on such magnets, and in our tests on four magnetic dioxides of actinides HSE06 missed the measured gap by 0.3 eV on average."}, "notes": ["HSE06's band edges were sought on its k-mesh, at points where the ground state's bands lie at or near their edges, and where its own levels pointed to a narrower gap. So a place that symmetry doesn't fix is usually taken from those bands, and is only rough.", "Spin–orbit coupling, which is left out, splits a partly filled f shell, and may change this gap markedly.", "Coordinates of k are in the reciprocal axes of the conventional cell.", "The remaining notes are on the crystal's structure and ground state.", "The ground state's moments on uranium are the spins alone, without the orbital moments that spin–orbit coupling brings. The real moments on uranium, and their order, may be quite different, or they may vanish.", "r²SCAN+U can choose the wrong magnetic order, or give one to a crystal that really has none."], "caution": "The crystal's structure or ground state is in some doubt; see the notes after the results.", "structure": {"cell": {"a": 13.426, "b": 9.245, "c": 8.486}, "sites": [["K", "8d", 0.1715, 0.0042, 0.0525], ["U", "4c", 0.0044, 0.25, 0.5749], ["Br", "4c", 0.006, 0.25, 0.9315], ["Br", "4c", 0.182, 0.25, 0.3681], ["Br", "4c", 0.2908, 0.25, 0.8333], ["Br", "8d", 0.0802, 0.5441, 0.6685]], "relaxed_in": "r²SCAN+U (U = 1 eV on uranium)", "starting_structure": "a calculated one from the Materials Project"}, "values": {"band_gap_eV": 3.12, "gap_type": "direct", "valence_top_at": "near k = (0, 0.02, 0.28)", "conduction_bottom_at": "near k = (0, 0.02, 0.28)", "least_direct_gap_eV": 3.12, "band_gap_with_spin_orbit_eV": null, "sizes_of_the_largest_moments_within_atomic_spheres_μB": {"U": 2.79}}, "ground_state": {"method": "r²SCAN+U", "program": "dft", "energy_above_hull_meV_per_atom": 0, "band_gap_eV": 2.33, "band_gap_with_spin_orbit_eV": 2.18, "magnetic_order": "ferromagnetic", "kind_of_order_is_decided_in_this_method": false}, "notes_on_the_results": {"notes": ["Both edges belong to the majority spin.", "The valence bands are as high at the zone-boundary point k = (0, 0, 0.5), to within 0.01 eV.", "HSE06 with spin–orbit coupling isn't set up here for magnets. The change that the coupling makes in r²SCAN+U would leave a gap of 2.97 eV, but what it does to this partly filled shell there needn't hold in HSE06.", "The remaining notes are on the crystal's structure and ground state.", "The magnetic order is undecided, since the lowest states are too close to rank with confidence.", "The ground state's band edges weren't searched for again with spin–orbit coupling, so its gap with that may be too wide."]}, "run_times": {"this_property": ["HSE06 single point with band energies, with its SCF unconverged, 2 runs (32 atoms, 4 k-points, bands at 9 k-points, spin-polarised): 2.9 to 4.0 min each on 32 vCPUs (AMD EPYC).", "PBEsol+U single point, 2 runs (32 atoms, 4 k-points, spin-polarised): 55 s to 3.3 min each on 4 vCPUs (AMD EPYC).", "PBEsol+U search for the lowest filling of the orbitals (32 atoms, 4 k-points, spin-polarised, light settings): 13 min on 4 vCPUs (AMD EPYC).", "HSE06 single point with band energies (32 atoms, 4 k-points, bands at 9 k-points, spin-polarised): 49 min on 32 vCPUs (AMD EPYC).", "Together these used 31 vCPU-hours."]}}